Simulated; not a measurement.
{"series": "Ions by the loss of NMe2 from BHₙ(NMe2), in the gas", "what_changes": "the number of H ligands, n", "about": "These values are gathered from the members' own records, and the series may have further members that aren't given here. A pair of members is compared in the methods that have both. The methods disagree on it if two put it in opposite orders, each by more than any stated margin, and it's otherwise too close to tell if one is within that margin. Signs are counted likewise. A percentage is null where the mean size is within the margin. Agreement between methods doesn't show that they're right.", "quantities": [{"quantity": "the threshold at 0 K of dissociative attachment, with the electron on what is lost, in eV", "methods_and_checks": ["A threshold is the least energy that an electron has to bring for the parts at rest, with no barrier or resonance calculated, and a negative one means that the step gives out energy. Single points in PySCF, in a triple-zeta basis with diffuse functions (quadruple zeta for CCSD(T)), on ωB97X-D3(BJ) structures, with a shared spin–orbit shift and, unless the value is vertical, zero-point energy. A member may never have been made. Each ion has the lowest form that any start reached. Other isomers weren't searched for, and may lie lower. Thresholds of attachment aren't checked against measurements."], "members": [{"member": "e⁻ + B(NMe2) → B + NMe2⁻", "ωB97M-V": 4.79, "PBE0-D3(BJ)": 4.7, "r²SCAN-D4": 4.57, "B2GP-PLYP-D3(BJ)": 4.68, "CCSD(T)": 4.62}, {"member": "e⁻ + BH(NMe2) → BH + NMe2⁻", "ωB97M-V": 4.11, "PBE0-D3(BJ)": 4.5, "r²SCAN-D4": 4.55, "B2GP-PLYP-D3(BJ)": 4.29, "CCSD(T)": 4.03}, {"member": "e⁻ + BH2(NMe2) → BH2 + NMe2⁻", "ωB97M-V": 5.23, "PBE0-D3(BJ)": 5.12, "r²SCAN-D4": 4.92, "B2GP-PLYP-D3(BJ)": 5.14, "CCSD(T)": 5.17}], "agreement": {"margin": 0.05, "all methods": {"on_each_member's_sign": {"agree": 3, "disagree": 0}, "on_each_pair's_order": {"agree": 2, "disagree": 0, "too_close_to_tell": 1}}, "PBE0-D3(BJ) against ωB97M-V": {"on_each_member's_sign": {"agree": 3, "disagree": 0}, "on_each_pair's_order": {"agree": 3, "disagree": 0}, "mean_difference": 0.0633, "mean_absolute_difference_as_percent_of_the_mean_size": 4.2, "mean_absolute_difference_in_changes_between_members_as_percent_of_their_mean_size": 44.6}, "r²SCAN-D4 against ωB97M-V": {"on_each_member's_sign": {"agree": 3, "disagree": 0}, "on_each_pair's_order": {"agree": 2, "disagree": 0, "too_close_to_tell": 1}, "mean_difference": -0.03, "mean_absolute_difference_as_percent_of_the_mean_size": 6.9, "mean_absolute_difference_in_changes_between_members_as_percent_of_their_mean_size": 67.0}, "B2GP-PLYP-D3(BJ) against ωB97M-V": {"on_each_member's_sign": {"agree": 3, "disagree": 0}, "on_each_pair's_order": {"agree": 3, "disagree": 0}, "mean_difference": -0.00667, "mean_absolute_difference_as_percent_of_the_mean_size": 2.7, "mean_absolute_difference_in_changes_between_members_as_percent_of_their_mean_size": 25.9}, "CCSD(T) against ωB97M-V": {"on_each_member's_sign": {"agree": 3, "disagree": 0}, "on_each_pair's_order": {"agree": 3, "disagree": 0}, "mean_difference": -0.103, "mean_absolute_difference_as_percent_of_the_mean_size": 2.2, "mean_absolute_difference_in_changes_between_members_as_percent_of_their_mean_size": 9.8}}}, {"quantity": "the threshold at 0 K of dissociative ionisation, in eV", "methods_and_checks": ["A threshold is the least energy that an electron has to bring for the parts at rest, with no barrier or resonance calculated, and a negative one means that the step gives out energy. Single points in PySCF, in a triple-zeta basis with diffuse functions (quadruple zeta for CCSD(T)), on ωB97X-D3(BJ) structures, with a shared spin–orbit shift and, unless the value is vertical, zero-point energy. A member may never have been made. Each ion has the lowest form that any start reached. Other isomers weren't searched for, and may lie lower. The check that follows covers only the members that are marked as within it. On 16 measured thresholds of dissociative ionisation (of halomethanes, three hydrides and three carbonyls), ωB97M-V is off by a mean of 0.25 eV (2.1%), which passes the limit of 3% that was set beforehand, as do its trends."], "members": [{"member": "e⁻ + B(NMe2) → B⁺ + NMe2 + 2 e⁻", "ωB97M-V": 13.5, "PBE0-D3(BJ)": 13.75, "r²SCAN-D4": 13.73, "B2GP-PLYP-D3(BJ)": 13.6, "CCSD(T)": 13.37}, {"member": "e⁻ + BH(NMe2) → BH⁺ + NMe2 + 2 e⁻", "ωB97M-V": 14.31, "PBE0-D3(BJ)": 14.42, "r²SCAN-D4": 14.31, "B2GP-PLYP-D3(BJ)": 14.27, "CCSD(T)": 14.33}, {"member": "e⁻ + BH2(NMe2) → BH2⁺ + NMe2 + 2 e⁻", "ωB97M-V": 13.85, "PBE0-D3(BJ)": 13.94, "r²SCAN-D4": 13.87, "B2GP-PLYP-D3(BJ)": 13.81, "CCSD(T)": 13.89}], "agreement": {"margin": 0.05, "all methods": {"on_each_member's_sign": {"agree": 3, "disagree": 0}, "on_each_pair's_order": {"agree": 3, "disagree": 0}}, "PBE0-D3(BJ) against ωB97M-V": {"on_each_member's_sign": {"agree": 3, "disagree": 0}, "on_each_pair's_order": {"agree": 3, "disagree": 0}, "mean_difference": 0.15, "mean_absolute_difference_as_percent_of_the_mean_size": 1.1, "mean_absolute_difference_in_changes_between_members_as_percent_of_their_mean_size": 19.8}, "r²SCAN-D4 against ωB97M-V": {"on_each_member's_sign": {"agree": 3, "disagree": 0}, "on_each_pair's_order": {"agree": 3, "disagree": 0}, "mean_difference": 0.0833, "mean_absolute_difference_as_percent_of_the_mean_size": 0.6, "mean_absolute_difference_in_changes_between_members_as_percent_of_their_mean_size": 28.4}, "B2GP-PLYP-D3(BJ) against ωB97M-V": {"on_each_member's_sign": {"agree": 3, "disagree": 0}, "on_each_pair's_order": {"agree": 3, "disagree": 0}, "mean_difference": 0.00667, "mean_absolute_difference_as_percent_of_the_mean_size": 0.4, "mean_absolute_difference_in_changes_between_members_as_percent_of_their_mean_size": 17.3}, "CCSD(T) against ωB97M-V": {"on_each_member's_sign": {"agree": 3, "disagree": 0}, "on_each_pair's_order": {"agree": 3, "disagree": 0}, "mean_difference": -0.0233, "mean_absolute_difference_as_percent_of_the_mean_size": 0.5, "mean_absolute_difference_in_changes_between_members_as_percent_of_their_mean_size": 21.0}}}, {"quantity": "the threshold at 0 K of dissociative attachment, with the electron on what remains, in eV", "methods_and_checks": ["A threshold is the least energy that an electron has to bring for the parts at rest, with no barrier or resonance calculated, and a negative one means that the step gives out energy. Single points in PySCF, in a triple-zeta basis with diffuse functions (quadruple zeta for CCSD(T)), on ωB97X-D3(BJ) structures, with a shared spin–orbit shift and, unless the value is vertical, zero-point energy. A member may never have been made. Each ion has the lowest form that any start reached. Other isomers weren't searched for, and may lie lower. Thresholds of attachment aren't checked against measurements."], "members": [{"member": "e⁻ + B(NMe2) → B⁻ + NMe2", "ωB97M-V": 4.93, "PBE0-D3(BJ)": 4.64, "r²SCAN-D4": 4.4, "B2GP-PLYP-D3(BJ)": 4.91, "CCSD(T)": 4.88}, {"member": "e⁻ + BH(NMe2) → BH⁻ + NMe2", "ωB97M-V": 4.44, "PBE0-D3(BJ)": 4.51, "r²SCAN-D4": 4.42, "B2GP-PLYP-D3(BJ)": 4.61, "CCSD(T)": 4.44}, {"member": "e⁻ + BH2(NMe2) → BH2⁻ + NMe2", "note": "The singlet of BH2⁻ lies too close to its triplet to be sure of its spin.", "ωB97M-V": 5.43, "PBE0-D3(BJ)": 5.11, "r²SCAN-D4": 4.84, "B2GP-PLYP-D3(BJ)": 5.46, "CCSD(T)": 5.42}], "agreement": {"margin": 0.05, "all methods": {"on_each_member's_sign": {"agree": 3, "disagree": 0}, "on_each_pair's_order": {"agree": 2, "disagree": 0, "too_close_to_tell": 1}}, "PBE0-D3(BJ) against ωB97M-V": {"on_each_member's_sign": {"agree": 3, "disagree": 0}, "on_each_pair's_order": {"agree": 3, "disagree": 0}, "mean_difference": -0.18, "mean_absolute_difference_as_percent_of_the_mean_size": 4.6, "mean_absolute_difference_in_changes_between_members_as_percent_of_their_mean_size": 39.4}, "r²SCAN-D4 against ωB97M-V": {"on_each_member's_sign": {"agree": 3, "disagree": 0}, "on_each_pair's_order": {"agree": 2, "disagree": 0, "too_close_to_tell": 1}, "mean_difference": -0.38, "mean_absolute_difference_as_percent_of_the_mean_size": 7.7, "mean_absolute_difference_in_changes_between_members_as_percent_of_their_mean_size": 57.6}, "B2GP-PLYP-D3(BJ) against ωB97M-V": {"on_each_member's_sign": {"agree": 3, "disagree": 0}, "on_each_pair's_order": {"agree": 3, "disagree": 0}, "mean_difference": 0.06, "mean_absolute_difference_as_percent_of_the_mean_size": 1.5, "mean_absolute_difference_in_changes_between_members_as_percent_of_their_mean_size": 19.2}, "CCSD(T) against ωB97M-V": {"on_each_member's_sign": {"agree": 3, "disagree": 0}, "on_each_pair's_order": {"agree": 3, "disagree": 0}, "mean_difference": -0.02, "mean_absolute_difference_as_percent_of_the_mean_size": 0.4, "mean_absolute_difference_in_changes_between_members_as_percent_of_their_mean_size": 5.1}}}]}